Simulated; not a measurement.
{"material": "amorphous Sb₂₁Ga₁₁Se₆₈", "family": "chalcogenide glasses", "design": {"Ge": 0, "As": 0, "Sb": 21, "Si": 0, "Ga": 11, "chalcogens": {"Se": 100}}, "nominal_atomic_percent": {"Sb": 21, "Ga": 11, "Se": 68.0}, "method": "One small cell of this glass, which a learned potential quenched from the melt. r²SCAN-D3 in the DFT code relaxed the atoms without spin, in a cell whose volume the potential had set, and HSE06 was run on the result. A gap lies between a cell's highest filled and lowest empty levels at Γ. The gap without tail states leaves about four orbitals per hundred atoms out of each band. The formation energy is from the elements' crystals, with no correction. The quench is many orders of magnitude faster than any real melt's, and the glass has no hydrogen or pores, so a deposited film may be denser or lighter. This composition may crystallise or unmix when it is really melted. In tests r²SCAN-D3 lowered the potential's resting cells by 20 to 75 meV/atom, so the potential's structures are approximate. No glass with Sb and without Ge was compared with measurements. In such selenides this potential has given Sb four Se at 2.72 Å, where measured Ge–Ga–Sb–Se glasses have three at 2.58 Å, so this network may be its artefact.", "check_against_measurements": "None of these values has been checked against measurements.", "atoms_in_the_cell": {"Ga": 9, "Sb": 17, "Se": 55}, "shows_crystalline_order": false, "formation_energy_ev_per_atom": -0.242, "relaxation": {"converged": true, "steps": 56, "energy_change_ev": -4.342, "largest_force_left_ev_per_angstrom": 0.047}, "structure_from_the_learned_potential": {"cubic_cell_side_angstrom": 13.299, "positions_angstrom": {"Ga": [[8.453, 5.675, 6.612], [4.45, 0.169, 4.421], [9.674, 11.155, 6.13], [7.537, 8.767, 8.331], [3.232, 9.832, 4.645], [5.497, 3.178, 6.458], [6.608, 4.932, 3.426], [9.91, 6.248, 3.381], [4.777, 6.627, 6.096]], "Sb": [[2.757, 8.15, 1.434], [0.45, 7.08, 5.927], [9.867, 2.941, 8.979], [12.003, 4.016, 1.018], [0.802, 10.97, 8.393], [6.336, 10.202, 11.244], [6.545, 10.734, 5.193], [2.802, 4.351, 1.177], [0.794, 12.316, 2.57], [3.627, 5.635, 11.199], [5.838, 11.659, 1.442], [0.007, 4.038, 7.971], [10.526, 10.524, 9.479], [0.779, 1.225, 12.814], [6.726, 4.285, 12.984], [10.789, 0.583, 3.745], [3.12, 1.139, 8.008]], "Se": [[4.825, 5.042, 7.801], [7.791, 11.172, 7.818], [8.795, 10.221, 0.611], [3.33, 0.141, 10.455], [10.976, 3.395, 6.693], [7.634, 8.518, 12.773], [3.863, 11.728, 6.053], [4.657, 6.547, 0.191], [9.963, 0.195, 6.129], [8.799, 2.73, 12.302], [1.229, 9.792, 3.28], [8.869, 10.171, 4.134], [11.275, 7.401, 0.051], [5.55, 8.362, 9.628], [2.926, 8.202, 6.521], [4.395, 10.319, 12.996], [10.009, 11.378, 12.328], [10.385, 6.72, 5.679], [11.287, 13.261, 9.957], [1.347, 6.122, 2.372], [12.992, 1.551, 4.833], [6.808, 13.149, 4.129], [1.352, 2.178, 1.911], [0.767, 11.977, 13.174], [3.722, 2.378, 4.988], [5.178, 9.373, 3.279], [3.685, 12.981, 2.176], [4.427, 5.707, 3.957], [11.901, 3.803, 10.293], [2.538, 8.18, 10.886], [7.775, 6.749, 2.489], [6.997, 7.685, 6.15], [11.588, 11.562, 2.975], [10.498, 3.908, 3.106], [5.716, 1.381, 8.002], [8.125, 0.447, 12.007], [1.444, 4.643, 12.272], [13.218, 6.598, 8.394], [4.874, 3.168, 11.604], [1.191, 4.675, 5.555], [8.432, 5.134, 8.938], [5.996, 0.397, 12.947], [11.569, 1.587, 0.134], [10.141, 5.345, 12.972], [2.303, 3.295, 9.241], [9.504, 8.052, 9.433], [6.337, 3.072, 1.918], [7.663, 3.726, 5.324], [0.919, 12.923, 5.25], [1.105, 8.329, 12.706], [11.427, 7.838, 2.326], [13.182, 0.131, 8.606], [11.51, 9.964, 7.003], [3.006, 11.202, 9.916], [12.856, 9.908, 10.375]]}}, "structure_relaxed_by_dft": {"cubic_cell_side_angstrom": 13.299, "positions_angstrom": {"Ga": [[8.568, 5.768, 6.31], [4.493, 0.378, 4.416], [9.788, 11.155, 6.507], [7.598, 8.532, 8.465], [3.238, 10.102, 4.51], [5.497, 3.385, 6.582], [6.615, 4.965, 3.4], [10.058, 6.202, 3.12], [4.752, 6.727, 6.134]], "Sb": [[2.473, 8.011, 1.403], [0.583, 7.208, 5.635], [10.308, 3.309, 9.623], [11.784, 3.891, 0.578], [0.318, 12.186, 8.346], [5.901, 10.618, 11.025], [6.65, 10.907, 5.366], [2.853, 4.298, 1.749], [0.743, 12.504, 2.585], [3.816, 5.648, 11.408], [5.631, 11.693, 1.572], [0.172, 4.492, 8.148], [11.808, 9.137, 9.414], [0.672, 1.194, 12.62], [6.288, 3.905, 13.112], [10.405, 0.682, 3.975], [3.048, 1.351, 7.633]], "Se": [[4.651, 5.193, 7.882], [8.212, 10.85, 8.322], [9.108, 10.486, 0.475], [2.781, 12.992, 9.843], [11.531, 3.038, 7.329], [8.518, 8.682, 12.469], [3.574, 11.986, 5.907], [4.506, 6.321, 0.569], [10.178, 0.201, 6.508], [8.409, 2.245, 12.808], [1.168, 9.985, 3.313], [9.014, 10.286, 4.444], [10.517, 7.242, 12.83], [5.691, 8.281, 9.907], [2.981, 8.43, 6.303], [4.296, 10.341, 13.057], [11.226, 11.087, 12.876], [10.578, 6.698, 5.449], [10.468, 11.484, 10.611], [1.07, 6.113, 2.572], [12.724, 1.952, 4.469], [6.847, 13.245, 4.29], [0.805, 2.18, 1.77], [1.005, 12.038, 13.277], [3.823, 2.62, 4.985], [5.321, 9.65, 3.279], [3.668, 13.255, 2.173], [4.526, 6.023, 3.893], [12.157, 4.77, 10.503], [2.598, 7.897, 11.003], [7.867, 6.674, 2.417], [7.033, 7.718, 6.215], [11.517, 11.847, 3.004], [10.65, 3.855, 2.873], [5.558, 1.513, 8.08], [7.794, 1.189, 10.739], [1.903, 4.288, 12.555], [0.303, 7.101, 8.282], [4.457, 2.252, 12.014], [1.245, 4.759, 5.752], [8.382, 5.133, 8.727], [5.897, 0.375, 11.857], [11.386, 1.456, 13.034], [9.378, 4.537, 12.616], [1.948, 3.081, 9.365], [9.421, 7.163, 9.379], [6.08, 2.972, 2.149], [7.614, 3.776, 5.335], [0.866, 0.275, 5.103], [0.919, 7.746, 12.621], [11.332, 7.735, 1.631], [11.694, 0.015, 9.797], [12.008, 10.202, 7.057], [4.018, 11.024, 9.294], [0.676, 10.334, 10.067]]}}, "run_times": ["a learned potential's quench at 0.5 K/ps in LAMMPS, 4 melts to a run, 4 runs (400 atoms): 4,272 to 5,873 s each on 4 vCPUs (AMD EPYC, Intel Xeon).", "a learned potential's quench of 6 small cells in LAMMPS (81 atoms): 280 s on 4 vCPUs (Intel Xeon).", "r²SCAN-D3 relaxation, 6 runs (81 atoms): 205 to 975 s each on 16 vCPUs (AMD EPYC, Intel Xeon).", "r²SCAN-D3 single point, 6 runs (81 atoms): 8 to 24 s each on 16 vCPUs (AMD EPYC, Intel Xeon).", "HSE06 single point, 6 runs (81 atoms): 29 to 48 s each on 16 vCPUs (AMD EPYC, Intel Xeon)."]}